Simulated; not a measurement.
{"formula": "MnHf(SO4)3", "space_group": "R3c", "property": "electric field gradients and quadrupole couplings", "method": {"name": "r²SCAN+U (U = 1.7 eV on Mn)", "program": "dft", "known_error": "In our tests on 74 crystals, none a known magnet or with a U, 83 quadrupole couplings lay typically 10% from the measured ones, but small ones can be far off, and in four salts with nearly degenerate d orbitals Fe's Mössbauer splittings were mostly 1.6 to 3 times too large."}, "notes": ["The gradients are for atoms at rest. Vzz is the tensor's principal value of largest size. A coupling is the size of eQVzz/h, for the isotope's tabulated quadrupole moment Q (Stone, IAEA, INDC(NDS)-0833, 2021). A site's number counts its element's sites in the structure's order.", "Spin–orbit coupling is left out, which can move the gradients at and beside Hf. In our tests it moved some heavy elements' by next to nothing, and Bi's in Bi₂Se₃ by over half.", "The gradients are those of the magnetic state, whose order, uneven filling of the orbitals or slight distortion can give a site a gradient or an asymmetry that the structure's symmetry forbids. Where it makes a site's atoms differ, the largest is given. An NQR line leaves out the hyperfine field of that order, which would split it.", "The remaining notes are on the crystal's structure and ground state.", "In our tests on oxides of divalent Mn or Ni, the gap in r²SCAN with a U was mostly too narrow, by up to 1.8 eV.", "r²SCAN+U can choose the wrong magnetic order, or give one to a crystal that really has none."], "structure": {"cell": {"a": 8.633, "c": 23.951}, "sites": [["Mn", "6a", 0, 0, 0.0066], ["Hf", "6a", 0, 0, 0.2068], ["S", "18b", 0.0474, 0.3787, 0.273], ["O", "18b", 0.0636, 0.2228, 0.5611], ["O", "18b", 0.0566, 0.2162, 0.2558], ["O", "18b", 0.1251, 0.4669, 0.6227], ["O", "18b", 0.171, 0.4521, 0.3223]], "relaxed_in": "r²SCAN+U (U = 1.7 eV on Mn)", "starting_structure": "a guess, made by putting other elements into another crystal's structure, and relaxing or resizing it with learned potentials"}, "values": {"sites": {"Mn": {"Vzz_1e21_V_per_m2": -0.45, "asymmetry": 0.0, "Vzz_axis": "along c", "isotope": "55Mn", "quadrupole_coupling_size_MHz": 3.56, "highest_NQR_line_MHz": 1.07}, "Hf": {"Vzz_1e21_V_per_m2": -1.64, "asymmetry": 0.0, "isotope": "177Hf", "quadrupole_coupling_size_MHz": 134, "highest_NQR_line_MHz": 28.7}, "S": {"Vzz_1e21_V_per_m2": -3.91, "asymmetry": 0.39, "isotope": "33S", "quadrupole_coupling_size_MHz": 6.56, "highest_NQR_line_MHz": 3.36}, "O1": {"Vzz_1e21_V_per_m2": 13.6, "asymmetry": 0.04, "isotope": "17O", "quadrupole_coupling_size_MHz": 8.42, "highest_NQR_line_MHz": 2.53}, "O2": {"Vzz_1e21_V_per_m2": 14.5, "asymmetry": 0.08, "isotope": "17O", "quadrupole_coupling_size_MHz": 8.98, "highest_NQR_line_MHz": 2.69}, "O3": {"Vzz_1e21_V_per_m2": 14.0, "asymmetry": 0.14, "isotope": "17O", "quadrupole_coupling_size_MHz": 8.64, "highest_NQR_line_MHz": 2.58}, "O4": {"Vzz_1e21_V_per_m2": 14.5, "asymmetry": 0.08, "isotope": "17O", "quadrupole_coupling_size_MHz": 9.0, "highest_NQR_line_MHz": 2.7}}}, "ground_state": {"method": "r²SCAN+U", "program": "dft", "energy_above_hull_meV_per_atom": 0, "magnetic_order": "antiferromagnetic"}, "notes_on_the_results": {"notes": ["By Löwdin's projections, Mn's d orbitals hold 5.17 electrons, and dxy + dx²−y² − (dxz + dyz)/2 − dz² is 0.00, with z along the axis of Vzz. These counts move charge from anions to cations, so they compare only between sites with like neighbours, and to about 0.03 electron. A positive imbalance makes Vzz more positive, but uneven p orbitals, which aren't counted, often outweigh it."]}, "run_times": {"this_property": ["r²SCAN+U single point with electric field gradients (34 atoms, 108 k-points, spin-polarised): 61 s on 16 vCPUs (AMD EPYC).", "r²SCAN+U single point (34 atoms, 108 k-points, spin-polarised): 73 s on 16 vCPUs (AMD EPYC).", "Together these used 36 vCPU-minutes."]}}